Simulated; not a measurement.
{"formula": "Ga2SiF6", "space_group": "Fm-3m", "property": "relaxed structure and formation energy", "method": {"name": "r²SCAN", "program": "dft", "known_error": "On oxides and halides in our tests, it missed measured formation enthalpies by 0.07 eV per atom and volumes by 1% on average. Its competing phases and elements may have used any of our builds. Put on one zero, their energies agreed within 0.13 meV per atom in nine of ten, but about one magnetic run in fifty ended in another state."}, "notes": ["A learned potential took the relaxation's first steps, and DFT finished it. No distortion of lower symmetry was looked for, except any that an order of spins or orbitals brings, so the crystal may be unstable against one.", "The hull is built from a list of measured and predicted phases of these elements, in the same method. Most of those were relaxed by a learned potential and then loosely by DFT, which in a few left the potential's cell as it was.", "The formation energy is relative to α-Ga, diamond Si and F₂ molecules.", "Our list of phases has no other structure of this formula, so none was compared.", "The gap of a halide in r²SCAN is typically 25 to 35% too narrow, by our tests."], "structure": {"cell": {"a": 8.08}, "sites": [["Ga", "8c", 0.25, 0.25, 0.25], ["Si", "4a", 0, 0, 0], ["F", "24e", 0.2101, 0, 0]], "relaxed_in": "r²SCAN", "before_relaxation": {"source": "a calculated one from the Alexandria database", "space_group": "Fm-3m", "cell": {"a": 8.209}, "sites": [["Ga", "8c", 0.25, 0.25, 0.25], ["Si", "4a", 0, 0, 0], ["F", "24e", 0.2097, 0, 0]]}}, "values": {"formation_energy_eV_per_atom": -2.606, "energy_above_hull_meV_per_atom": 132, "cohesive_energy_eV_per_atom": 4.34, "band_gap_eV": 4.65, "gap_is_direct": true, "least_direct_gap_eV": 4.65, "density_g_per_cm3": 3.54, "volume_Å3_per_atom": 14.66, "magnetic_order": "none", "dimensions_of_bonding": 3, "is_polar": false, "nearest_neighbours_Å": {"Si–F": 1.7, "Ga–F": 2.87}, "neighbours": {"Ga": "12 F at 2.87 Å [distorted GaF₁₂ cuboctahedron]", "Si": "6 F at 1.70 Å [SiF₆ octahedron]", "F": "1 Si at 1.70 Å and 4 Ga at 2.87 Å"}, "shortest_distances_of_other_pairs_Å": {"Ga–Si": 3.5}, "lowest_mixture_of_other_formulas": [{"formula": "SiF4", "space_group": "I-43m", "share_of_atoms": 0.556, "formation_energy_eV_per_atom": -3.381, "structure_is_from": "the Materials Project"}, {"formula": "GaF3", "space_group": "R-3c", "share_of_atoms": 0.296, "formation_energy_eV_per_atom": -2.903, "structure_is_from": "the Materials Project"}, {"formula": "Ga", "share_of_atoms": 0.148}], "energy_above_that_mixture_meV_per_atom": 132}, "notes_on_the_results": {"notes": ["Through its 12 F, Ga shares faces with 6 Ga and 4 Si, and corners with 12 Ga. Through its 6 F, Si shares faces with 8 Ga.", "The relaxed crystal is itself among the listed phases, one built by analogy with a form of Tl₂SiF₆.", "No moments survive from a start with parallel spins.", "The band gap is direct, at X."]}, "run_times": {"relaxation_and_ground_state": ["The learned potential PET-MAD, first guess at the structure, which DFT may not use (9 atoms): 14 s on 4 vCPUs (AMD EPYC).", "r²SCAN single point (9 atoms, 4×4×4 k-mesh, spin-polarised): 8 s on 4 vCPUs (Intel Xeon).", "r²SCAN relaxation, 2 runs (9 atoms): 8 s (4×4×4 k-mesh, 4 steps) and 9 s (7×7×7 k-mesh, 2 steps) on 4 vCPUs (Intel Xeon).", "r²SCAN single point with band energies, 2 runs (9 atoms, 4×4×4 k-mesh): 4 s (bands at 4 k-points) and 8 s (bands at 33 k-points) on 4 vCPUs (Intel Xeon).", "Together these used 3.4 vCPU-minutes."]}}